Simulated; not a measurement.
{"material": "amorphous Si₅₁La₃₄B₁₅ oxide", "family": "silicate glasses and oxynitrides", "design": {"base": "Si", "second": "B", "second_percent": 15, "third": "La", "third_percent": 34, "fourth": null, "fourth_percent": 0, "nitrogen": 0}, "nominal_atomic_percent": {"B": 5.44, "La": 12.34, "O": 63.7, "Si": 18.51}, "method": "One cell of this glass, which learned potentials quenched from the melt and DFT then relaxed. One cell's values scatter about the glass's. Springs kept the hot anions from pairing. So fast a quench leaves more disorder than a real glass has, and the composition may really crystallise or unmix. VASP then calculated the cells in r²SCAN+rVV10 at one k-point, without spin. A cell counts as relaxed if no force is over 0.15 eV/Å. A learned potential proposes how the ions follow a strain or a field, and directions in which it slides are pinned. That can leave one cell's modulus a fifth too high. The moduli are Voigt's averages, an upper bound. Neighbours are counted within 1.32 times the cation's usual distance to its three nearest anions, and their means are over the cations. The mean bond length averages each kind of bond's median. The formation energy is from the elements' crystals and molecules, whose runs had their own cutoff and k-meshes, with no correction. The electrons' responses are plain r²SCAN's. The spectrum is of independent electrons on a finer mesh, with the empty bands raised by HSE06's shift. Tauc's line is fitted where α is 30,000 to 200,000 per cm, and no gap is given where it ends well below the cells' lowest transitions. The index is at 633 nm, from ε∞ in a finite field, with that spectrum's dispersion.", "check_against_measurements": {"summary": "Against measurements on dense films and bulk glasses of oxides and oxynitrides, this method's mean error, and its root-mean-square error in a change, were: density 1% low and 5% (45 cases); Young's modulus 18% low and 21% (29 cases); index 1% high and 3% (34 cases); dielectric constant κ 3% low and 37% (76 cases); Tauc gap 13% low and 23% (31 cases, and 1 with no value). Over amorphous materials of all sorts, they were 1% high and 2% for 50 bond lengths, and 1% high and 13% for 53 coordination numbers. No formation energy or thermal conductivity was compared.", "properties": {"density": {"bar": "met", "least_change_taken_as_resolved": "12%"}, "Young's modulus": {"bar": "missed, with an error in a change of 21% (23% among films), against a bar of 11% and 64% for predicting no change", "least_change_taken_as_resolved": "26%"}, "refractive index": {"bar": "missed, with an error in a change of 4.1% among films, against a bar of 3.5% and 19% for predicting no change", "least_change_taken_as_resolved": "7%"}, "dielectric constant κ": {"bar": "missed, with an error in a change of 37% (45% among films), against a bar of 15% and 90% for predicting no change", "least_change_taken_as_resolved": "45%"}, "Tauc gap": {"bar": "missed, with an error in a change of 23%, against a bar of 9% and 39% for predicting no change", "least_change_taken_as_resolved": "26%"}, "mean bond length": {"bar": "missed, with an error in a change of 2.7% among films, against a bar of 2% and 22% for predicting no change", "least_change_taken_as_resolved": "4%"}, "mean coordination number": {"bar": "missed, with an error in a change of 13% (15% among films), against a bar of 10% and 69% for predicting no change", "least_change_taken_as_resolved": "17%"}}}, "known_limit": "In the comparison with measurements, five of nine films with much La or Zr had a calculated κ of 1.6 to 1.8 times the measured one, though two of LaLuO₃ had a third too little. So a rise in κ that comes from adding either may not be real.", "atoms_in_the_cell": {"B": 6, "La": 12, "O": 63, "Si": 18}, "density_g_per_cm3": 4.015, "youngs_modulus_gpa": 66.965, "mean_coordination": 5.028, "mean_bond_length_angstrom": 2.038, "formation_energy_ev_per_atom": -3.216, "static_dielectric_constant": 11.824, "refractive_index": 1.726, "tauc_gap_ev": 6.41, "bulk_modulus_gpa": 68.901, "shear_modulus_gpa": 25.024, "electronic_dielectric_constant": 2.932, "hse06_gap_between_levels_at_gamma_ev": 5.758, "failures": [], "structure_from_the_learned_potential": {"cubic_cell_side_angstrom": 11.031, "positions_angstrom": {"B": [[6.977, 3.231, 7.842], [5.724, 2.456, 2.082], [9.477, 1.783, 0.66], [1.476, 8.757, 8.648], [4.064, 6.569, 7.347], [5.691, 4.38, 3.868]], "La": [[0.97, 6.854, 5.612], [8.995, 3.306, 4.89], [3.802, 9.5, 6.841], [0.109, 5.875, 9.627], [4.47, 8.669, 10.516], [6.284, 1.208, 10.592], [4.717, 4.753, 10.301], [9.32, 1.795, 8.737], [5.711, 1.516, 4.998], [9.947, 9.541, 10.657], [4.085, 7.298, 3.278], [8.075, 6.594, 3.434]], "O": [[6.376, 10.401, 6.312], [1.52, 4.649, 2.289], [4.087, 0.222, 10.223], [6.251, 6.921, 10.492], [10.353, 7.188, 3.244], [9.544, 1.427, 2.052], [10.344, 4.914, 0.388], [2.29, 2.205, 1.185], [8.141, 1.308, 4.224], [4.517, 1.669, 2.649], [2.757, 5.423, 4.443], [1.098, 9.064, 7.265], [5.034, 8.595, 5.05], [1.093, 6.919, 1.173], [0.823, 5.098, 7.338], [2.08, 2.821, 6.568], [9.063, 4.4, 2.804], [0.555, 4.17, 4.864], [6.192, 4.359, 7.69], [6.179, 3.26, 3.242], [5.192, 6.371, 6.52], [6.113, 10.643, 3.816], [10.411, 2.937, 6.836], [8.063, 8.815, 7.586], [7.496, 0.137, 8.64], [8.229, 10.259, 2.313], [9.92, 9.886, 6.057], [6.377, 8.222, 2.683], [8.181, 8.209, 0.91], [0.526, 8.241, 9.452], [2.414, 2.709, 3.756], [6.214, 9.92, 0.534], [4.046, 6.286, 8.653], [4.456, 2.596, 9.257], [7.795, 8.66, 4.985], [3.071, 9.131, 1.377], [7.566, 5.283, 5.512], [1.228, 10.97, 0.324], [3.126, 0.723, 7.827], [1.907, 1.869, 9.682], [5.546, 9.312, 8.447], [8.635, 2.98, 0.479], [7.899, 5.592, 0.918], [1.775, 7.915, 3.634], [5.763, 5.615, 3.391], [3.483, 0.684, 5.422], [6.82, 1.429, 1.92], [2.072, 4.992, 10.627], [5.441, 3.093, 0.884], [10.796, 2.112, 0.021], [3.643, 6.075, 1.26], [0.961, 0.46, 6.326], [7.325, 2.919, 9.11], [3.038, 7.257, 6.712], [8.92, 0.686, 10.858], [2.732, 9.03, 8.961], [7.462, 2.554, 6.744], [10.539, 10.774, 8.506], [9.739, 7.243, 6.13], [2.226, 0.197, 2.759], [5.311, 4.083, 5.199], [9.032, 7.073, 9.921], [0.421, 9.282, 1.869]], "Si": [[6.355, 9.48, 4.852], [2.908, 1.675, 2.594], [6.9, 9.934, 7.839], [0.066, 10.353, 7.063], [2.094, 5.598, 1.081], [1.272, 1.578, 0.099], [9.053, 4.404, 1.164], [1.897, 4.249, 3.804], [3.428, 1.374, 9.316], [8.15, 0.829, 2.677], [6.125, 5.1, 6.242], [1.85, 10.123, 1.614], [8.915, 8.587, 6.22], [7.79, 6.896, 10.93], [7.103, 9.259, 1.68], [0.61, 7.761, 2.507], [2.392, 1.243, 6.45], [0.738, 3.736, 6.509]]}}, "structure_relaxed_by_dft": {"cubic_cell_side_angstrom": 11.031, "positions_angstrom": {"B": [[6.978, 3.234, 7.842], [5.728, 2.46, 2.086], [9.478, 1.774, 0.659], [1.481, 8.772, 8.662], [4.066, 6.581, 7.345], [5.695, 4.381, 3.874]], "La": [[0.97, 6.857, 5.621], [8.994, 3.308, 4.876], [3.799, 9.513, 6.833], [0.118, 5.897, 9.622], [4.475, 8.672, 10.515], [6.294, 1.217, 10.603], [4.707, 4.75, 10.294], [9.318, 1.772, 8.733], [5.718, 1.513, 4.998], [9.932, 9.539, 10.675], [4.076, 7.284, 3.283], [8.074, 6.601, 3.412]], "O": [[6.36, 10.394, 6.298], [1.497, 4.639, 2.298], [4.099, 0.229, 10.23], [6.245, 6.924, 10.514], [10.331, 7.188, 3.217], [9.552, 1.424, 2.058], [10.345, 4.899, 0.364], [2.289, 2.206, 1.194], [8.151, 1.309, 4.238], [4.519, 1.687, 2.655], [2.767, 5.416, 4.439], [1.099, 9.059, 7.273], [5.012, 8.604, 5.036], [1.097, 6.91, 1.178], [0.836, 5.112, 7.357], [2.075, 2.824, 6.589], [9.07, 4.404, 2.8], [0.552, 4.182, 4.886], [6.216, 4.381, 7.695], [6.188, 3.262, 3.252], [5.201, 6.388, 6.519], [6.126, 10.657, 3.801], [10.405, 2.951, 6.867], [8.052, 8.81, 7.567], [7.485, 0.13, 8.642], [8.241, 10.257, 2.32], [9.923, 9.877, 6.036], [6.357, 8.249, 2.716], [8.167, 8.192, 0.95], [0.528, 8.269, 9.477], [2.399, 2.702, 3.771], [6.226, 9.923, 0.533], [4.054, 6.304, 8.657], [4.477, 2.6, 9.244], [7.786, 8.654, 4.97], [3.079, 9.122, 1.37], [7.569, 5.281, 5.489], [1.242, 10.973, 0.321], [3.139, 0.728, 7.822], [1.923, 1.875, 9.68], [5.536, 9.309, 8.439], [8.629, 2.969, 0.481], [7.902, 5.58, 0.908], [1.764, 7.907, 3.641], [5.765, 5.618, 3.394], [3.49, 0.692, 5.413], [6.827, 1.431, 1.929], [2.06, 4.977, 10.625], [5.449, 3.101, 0.885], [10.796, 2.098, 0.009], [3.635, 6.044, 1.274], [0.971, 0.449, 6.318], [7.329, 2.914, 9.111], [3.038, 7.264, 6.703], [8.92, 0.673, 10.86], [2.741, 9.036, 8.966], [7.446, 2.549, 6.738], [10.528, 10.768, 8.495], [9.737, 7.235, 6.113], [2.236, 0.187, 2.768], [5.313, 4.089, 5.209], [9.035, 7.109, 9.94], [0.429, 9.28, 1.863]], "Si": [[6.344, 9.474, 4.826], [2.908, 1.671, 2.606], [6.891, 9.931, 7.826], [0.067, 10.343, 7.05], [2.08, 5.577, 1.086], [1.278, 1.582, 0.094], [9.058, 4.396, 1.156], [1.888, 4.244, 3.812], [3.444, 1.374, 9.311], [8.158, 0.827, 2.688], [6.133, 5.116, 6.241], [1.858, 10.123, 1.611], [8.91, 8.58, 6.203], [7.79, 6.899, 10.944], [7.098, 9.267, 1.698], [0.605, 7.759, 2.505], [2.397, 1.247, 6.444], [0.737, 3.745, 6.53]]}}, "run_times": ["melt and quench on the learned potential PET-MAD-S 1.6 (with VASP's single points, to correct its pressure), 6 runs (99 to 102 atoms): 5,906 to 7,554 s each on 4 vCPUs (AMD EPYC).", "r²SCAN+rVV10 relaxation in VASP, 6 runs (99 to 102 atoms): 336 to 1,989 s each on 16 vCPUs (AMD EPYC, Intel Xeon).", "r²SCAN response to a field in VASP, 4 runs (99 to 102 atoms): 989 to 2,561 s each on 16 vCPUs (AMD EPYC, Intel Xeon).", "r²SCAN response to a field in VASP (again, by damped steps, as the Born charges had missed their sum rule), 2 runs (99 to 102 atoms): 1,177 to 2,355 s each on 16 vCPUs (AMD EPYC, Intel Xeon).", "r²SCAN+rVV10 force constants in VASP, 4 runs (99 to 102 atoms): 582 to 1,969 s each on 16 vCPUs (AMD EPYC, Intel Xeon).", "r²SCAN+rVV10 elastic constants in VASP, 6 runs (99 to 102 atoms): 885 to 4,131 s each on 16 vCPUs (AMD EPYC, Intel Xeon).", "HSE06 levels in VASP, 4 runs (99 to 102 atoms): 224 to 403 s each on 16 vCPUs (AMD EPYC).", "r²SCAN optical spectrum in VASP, 4 runs (99 to 102 atoms): 630 to 1,383 s each on 16 vCPUs (AMD EPYC, Intel Xeon)."]}